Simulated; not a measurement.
{"step": "CC(O)O* → CO2* + C*", "face": "Ir(111)", "about": "Part of a network of reactions for the thermal atomic layer deposition of Ir on itself. The slab was cut from the crystal at rev-vdW-DF2's lattice (a = 3.859 Å), and is 11.1 Å thick, with its lowest 67% of atoms held. In rev-vdW-DF2's tests of this slab with Cl, CO and an adatom, a finer k-mesh than the energies' moved an energy of adsorption by up to 0.02 eV (1.0%), a wider cell (where the site was the same) by 0.05 eV (2.3%), and more held layers by 0.06 eV (2.9%), where the percentages are of those energies' mean size.", "method": "Plane-wave PAW DFT in our DFT code. rev-vdW-DF2 made the structures and vibrations, from starts that learned potentials proposed, and r²SCAN+rVV10, optB88-vdW and RPBE are single points on those structures. optB88-vdW is close kin to rev-vdW-DF2, so their agreement shows little, and RPBE has no dispersion, so it binds large fragments too weakly. A star marks what is adsorbed. Each fragment is alone in its cell on a clean face, where a film that grows is crowded and rough. Energies are electronic, with no zero-point energy unless they say so. The slab is Ir96, with its lowest 64 atoms held, in a cell of 1.03 nm² by 27.5 Å, with a dipole correction. Its k-mesh is 2×2 shifted for structures and 3×3 shifted for energies, which are extrapolated from a Gaussian smearing of 0.2 eV. Each energy had a search for lower electronic states. rev-vdW-DF2's also tested for a magnet, and the other methods have spin only where it found one. Wavenumbers are with the slab held still, so by the reduced mass the stretch of a bond to one of its atoms is too low, by up to about half where that atom is much the lighter. Reactants and products are each at their lowest found, and apart, from runs that aren't among those timed here. Atoms count as bonded within 1.22 times the sum of their covalent radii plus 0.1 Å, and hollows of different stacking aren't told apart.", "search": "The learned potential PET-MAD began 18 scans and 40 guesses with the bonds half made, and refined the lowest, which it also tried at 24 other places. Another learned potential climbed from 32 copies of the lowest tops. DFT tried 2 of the lowest paths, and a lower one may exist. Moves between sites and conformers are taken to be faster than the step. One calculator jumped between all these structures, which is the likely cause of any warning on its trajectory's energy.", "known_errors": ["Against 15 barriers of small molecules on Ru, Rh, Ir and NiAl, derived from measurements (three are those of functionals that match molecular beams, one of them RPBE), the mean absolute error was 0.41 eV (46% of the mean size) in rev-vdW-DF2, 0.50 (55%) in r²SCAN+rVV10, 0.35 (39%) in optB88-vdW and 0.16 (18%) in RPBE. On average rev-vdW-DF2 put the 7 from the gas 0.56 eV (77%) too low, the 5 splittings on the surface 0.29 eV (31%) too low and the 3 recombinations 0.28 eV (22%) too high. In rev-vdW-DF2, 29 differences between them of over 0.2 eV (0.87 on average) were 58% off, and 86% had the right sign. So rev-vdW-DF2 missed our pass mark (0.2 eV and 25%, with differences under 50% off and 85% right in sign). RPBE met it. Trends between faces are barely tested. No measured case had a halogen, a precursor or a large ligand, or was on Mo or a silicide.", "No measured case had B, Si, P, a bare cluster or a C–C scission, and the error in an energy of formation grows with each atom.", "A random 162 steps were searched again on PET-MAD alone, about three times as hard and from another seed. In rev-vdW-DF2 its top was over 0.1 eV lower (about 14% of a typical barrier) in 24, and that much higher in 11. Only 10 of the lower ones were converged saddles that lead to the products, and those were at most 0.5 eV lower.", "As a test of the program alone, VASP made r²SCAN+rVV10 single points on the same structures for 1099 steps of smaller fragments without spin. Its barriers differed from our DFT code's by a mean 0.004 eV (0.6% of their mean size), and by at most 0.03."], "outcome": "The top is a saddle that was converged on DFT's forces, with a negative curvature along its mode. DFT relaxations from its two sides gave the structures before and after it. Those could stop at 0.05 eV/Å, so either may be a shelf and no true minimum.", "top_above_the_reactants_eV": {"rev-vdW-DF2": 0.53, "r²SCAN+rVV10": 0.52, "optB88-vdW": 0.51, "RPBE": 0.56, "range": "0.05 eV, 9% of their mean size (0.02 eV without RPBE)"}, "reaction_energy_eV": {"rev-vdW-DF2": -0.21, "r²SCAN+rVV10": -0.23, "optB88-vdW": -0.26, "RPBE": -0.51, "range": "0.30 eV, 99% of their mean size (0.05 eV without RPBE)", "signs": "agree"}, "rates": {"about": "By transition-state theory, at kT/h over the highest in free energy of the top and the two sides, with no tunnelling, diffusion or count of equivalent paths. Where two fragments meet, a constant is per site, and is to be multiplied by both coverages. The adsorbate's atoms vibrate harmonically on a rigid slab, with imaginary modes and those under 50 cm⁻¹ raised to that, which understates the entropy of what is loosely bound.", "°C": [200, 300, 400], "forward": {"rev-vdW-DF2_zero_point_change_to_the_top_eV": -0.06, "rev-vdW-DF2_prefactor_over_the_top_at_300_°C_per_s": "1.9e+13", "log10_rate_constant_per_s": {"rev-vdW-DF2": [8.1, 9.1, 9.8], "r²SCAN+rVV10": [8.2, 9.2, 9.8], "optB88-vdW": [8.3, 9.2, 9.9], "RPBE": [7.9, 8.9, 9.6], "range": [0.4, 0.3, 0.3], "range_without_RPBE": [0.2, 0.1, 0.1]}}, "backward": {"rev-vdW-DF2_zero_point_change_to_the_top_eV": -0.03, "rev-vdW-DF2_prefactor_over_the_top_at_300_°C_per_s": "8.6e+10", "log10_rate_constant_per_s": {"rev-vdW-DF2": [3.4, 4.7, 5.6], "r²SCAN+rVV10": [3.3, 4.6, 5.5], "optB88-vdW": [3.0, 4.4, 5.3], "RPBE": [-0.1, 1.8, 3.2], "range": [3.5, 2.9, 2.4], "range_without_RPBE": [0.4, 0.3, 0.3]}}}, "in_rev-vdW-DF2": {"apart": {"CC(O)O*": "C to 3 Ir; O to 1 Ir", "C*": "C to 3 Ir", "CO2*": "no bond to the slab"}, "along_the_path": {"before": {"eV_against_the_top_on_the_structures_mesh": -0.31, "parting_C1–C2_Å": 1.54, "bonded": "C to 3 Ir; O to 1 Ir"}, "top": {"eV_against_the_top_on_the_structures_mesh": 0.0, "parting_C1–C2_Å": 2.01, "bonded": "C to 3 Ir; O to 1 Ir"}, "after": {"eV_against_the_top_on_the_structures_mesh": -0.74, "parting_C1–C2_Å": 3.35, "bonded": "C to 3 Ir"}}, "at_the_top": {"bonds_to_the_slab_Å": {"C1–Ir(s)": [1.96, 1.96, 2.02], "O4–Ir(s)": [2.2]}, "own_bonds_Å": {"C2–O3": 1.18, "C2–O4": 1.24}, "bader_charge_e": -0.7, "bader_charges_e": {"C1": -0.49, "C2": 1.92, "O3": -1.05, "O4": -1.08}, "work_function_eV": {"clean": 5.75, "with_it": 6.06}, "d_band_centre_of_the_bonded_atoms_when_clean_eV": -2.13, "largest_move_of_a_slab_atom_Å": 0.12, "wavenumbers_cm-1": "366i 29 117 150 243 342 515 556 578 655 1140 1942", "structure_Å": "C1 0.00 0.00 1.13; C2 1.14 0.62 2.67; O3 0.62 0.28 3.68; O4 2.12 1.23 2.21; Ir(s) -1.52 -0.86 0.12; Ir(s) 1.31 -0.93 0.02; Ir(s) -0.17 1.60 0.02; Ir(s) 2.60 1.51 0.08"}}, "run_times": ["a search for a fragment's poses with the learned potential PET-MAD (100 atoms): 469 s on 16 vCPUs (AMD EPYC).", "a search for a step's saddles with the learned potential PET-MAD (100 atoms): 1,530 s on 16 vCPUs (AMD EPYC).", "rev-vdW-DF2 search for a saddle and its ends in our DFT code, with the learned potential PET-MAD choosing the steps (100 atoms): 747 s on 16 vCPUs (AMD EPYC).", "rev-vdW-DF2 relaxation of a slab in our DFT code (96 atoms): 58 s on 16 vCPUs (AMD EPYC).", "rev-vdW-DF2 single point on a slab in our DFT code, with a search for lower electronic states, 3 runs (96 to 100 atoms): 30 to 537 s each on 16 vCPUs (AMD EPYC).", "r²SCAN+rVV10 single point on a slab in our DFT code, with a search for lower electronic states, 2 runs (96 to 100 atoms): 206 to 247 s each on 16 vCPUs (AMD EPYC).", "optB88-vdW single point on a slab in our DFT code, with a search for lower electronic states, 2 runs (96 to 100 atoms): 52 to 91 s each on 16 vCPUs (AMD EPYC).", "RPBE single point on a slab in our DFT code, with a search for lower electronic states, 2 runs (96 to 100 atoms): 39 to 66 s each on 16 vCPUs (AMD EPYC).", "searches for saddles and their ends with a learned potential, and not DFT (100 atoms): 18 s on one shared H100.", "rev-vdW-DF2 force constants of an adsorbate by finite differences in our DFT code (100 atoms): 1,399 s on 16 vCPUs (Intel Xeon)."]}